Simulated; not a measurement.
{"material": "ZrO2 with Sn on 37.5% of the cation sites, stress-free", "wanted": "its permittivity, stiffness and piezoelectric constants", "series": ["Fluorite oxides with 12 Sn on cation sites, in a cell of 32 formula units, stress-free: the host changes", "ZrO2 with 12 X on cation sites, in a cell of 32 formula units, stress-free: the element X changes", "ZrO2 with n Sn on cation sites, in a cell of 32 formula units, stress-free: the number n changes"], "method": "Plane-wave PAW DFT in our DFT code, at 0 K, in a neutral periodic cell of 32 formula units, Zr20Sn12O64, with a smooth cutoff centred at 570 eV (510 in HSE06). Structures were searched with the learned potential PET-MAD, and relaxed on the forces of r²SCAN+rVV10. The cations are in one fixed quasi-random arrangement. The search for the tetragonal phase leans against forms in which Hf and Zr lose their eighth bond, so such a form can lie lower. The cell's edges are relaxed and its angles held, but for the monoclinic one. Values in r²SCAN, PBEsol, LDA and HSE06 are each relaxed again in that functional, on its own lattice. Gaps are between the last filled and the first empty level on four k-points that include Γ, after a search for lower electronic states. Optical permittivities and Born charges are by perturbation theory, on k-points that our DFT code refines. The ions' harmonic response, the stiffness and the Berry phases are by finite differences on the k-point (¼, ¼, ¼), and in HSE06 on those four points.", "definitions": "Permittivities are relative and at fixed strain, stiffnesses are at fixed field, and piezoelectric constants are the proper ones. All are those of one domain, with no part from moving walls, hopping defects or a change of phase. Axes 1, 2 and 3 are x, y and z, which lie along or near each cell's a, b and c. In the polar phase a is the long axis, and c points along the polarisation as counted from the fluorite structure. The tetragonal phase has a cell like the fluorite's, and its fourfold axis is that of its largest shift, which is usually a. d33f is along c, with the plane across it clamped. A mean is a third of the trace. The effective polar frequency is that at which one vibration with all the Born charges' strength would give the ions' part of the permittivity. The shifts are means along axis 3, for a field or a strain along it, and linearity is tested only there. Coordinations are Hoppe's effective ones.", "known_errors": ["Mean errors of r²SCAN+rVV10 against measurements at room temperature, with marks that were set beforehand: monoclinic and polar fluorites' static permittivity, 17% on 4 values (mark 25%); bulk yttria-stabilised zirconia's static permittivity, 21% on 4 values (mark 20%) and 44% on 1 change with doping, which misses; doped tetragonal and cubic films' static permittivity, 41% on 6 values (mark 25%), which misses; yttria-stabilised zirconia's optical permittivity, 9% on 1 value (mark 10%).", "For HfO2 and its alloys alone, the sizes were off by these amounts: static permittivity −31 to +145% (8 values).", "For ZrO2 and its alloys alone, the sizes were off by these amounts: static permittivity −11 to +27% (6 values); optical permittivity +9% (1 value).", "Laboratories differ by up to about half on these permittivities. Stiffnesses, piezoelectric constants, strained films and uncompensated vacancies weren't checked against measurements.", "Against denser k-meshes, in one or two doped cells, the semilocal permittivities, stiffnesses and e33 moved by 0.2% at most, and the shears' e by under 2%, but the one k-point splits tetragonal HfO2's two equal principal values by up to 6%.", "In 16 polar cells VASP, along our DFT code's patterns of shifts, differed on average by 2.9% in the ions' part of ε33, 3.7% in e33 and 0.6% in C33.", "In 3 doped hafnias, the standard deviation between two or three quasi-random arrangements was 0 to 2% in the monoclinic phase's mean static permittivity, 1 to 5% in the polar one's, 18 to 39% in the tetragonal one's and 7 to 43% in e33.", "In 5 doped zirconias, the standard deviation between two or three quasi-random arrangements was 0 to 1% in the monoclinic phase's mean static permittivity, 1 to 10% in the polar one's, 2 to 7% in the tetragonal one's and 3 to 32% in e33."], "doubts": ["Some of these results are doubtful; see the notes after them."], "phases": {"polar orthorhombic (Pca2₁)": {"not_found": "It relaxed to a structure nearer to the Pbcn phase. It ended 0.07 Å rms from the pure Pbcn phase, with 0 atoms over 0.7 Å from its sites, and 3% of the way to the tetragonal phase."}, "tetragonal (P4₂/nmc)": {"mean_static_permittivity": {"r²SCAN+rVV10": 50.9, "r²SCAN": 62.7, "PBEsol": 53.2, "LDA": 36.8, "HSE06": 41.0}, "static_permittivity's_principal_values": {"r²SCAN+rVV10": [15.9, 55.6, 81.3], "r²SCAN": [16.0, 65.3, 106.9], "PBEsol": [17.5, 57.2, 84.7], "LDA": [18.3, 37.4, 54.6], "HSE06": [15.8, 49.6, 57.5]}, "mean_optical_permittivity": {"r²SCAN+rVV10": 4.78, "r²SCAN": 4.75, "PBEsol": 5.3, "LDA": 5.29, "HSE06": 4.42}, "Hill_bulk_and_shear_moduli_GPa": {"r²SCAN+rVV10": [159, 47]}, "gap_eV": {"r²SCAN+rVV10": 3.89, "r²SCAN": 3.87, "PBEsol": 3.14, "LDA": 3.23, "HSE06": 4.98}, "lattice_constants_A": {"r²SCAN+rVV10": [5.343, 5.079, 5.07], "r²SCAN": [5.389, 5.087, 5.082], "PBEsol": [5.324, 5.079, 5.07], "LDA": [5.233, 5.042, 5.038], "HSE06": [5.412, 5.068, 5.072]}, "share_of_Hf_and_Zr_with_eight_bonds_of_those_that_vacancies_allow": {"r²SCAN+rVV10": 0.9, "r²SCAN": 0.85, "PBEsol": 0.9, "LDA": 1.0, "HSE06": 0.4}, "what_explains_them_in_r²SCAN+rVV10": {"volume_per_cation_site_A3": 34.4, "density_g_per_cm3": 6.446, "by_element": {"Sn": {"coordination": 5.7, "bond_A": 2.061, "bader_charge_e": 2.59, "mean_born_charge_e": 4.4, "shift_against_O_pm_per_MV_per_cm": 2.11}, "Zr": {"coordination": 6.1, "bond_A": 2.132, "bader_charge_e": 2.7, "mean_born_charge_e": 5.33, "shift_against_O_pm_per_MV_per_cm": 2.67}, "O": {"coordination": 2.9, "bond_A": 2.104, "bader_charge_e": -1.33, "mean_born_charge_e": -2.49}}, "anions'_mean_tetragonal_shift_along_a_b_c_A": [0.37, 0.01, 0.01], "effective_polar_frequency_per_cm": 184, "ions'_part_of_the_permittivity_33": {"linear": 52.3, "between fields of ±1 MV/cm": 53.6}}}, "monoclinic (P2₁/c)": {"static_permittivity's_principal_values": {"r²SCAN+rVV10": [14.9, 20.5, 27.0], "r²SCAN": [15.2, 21.3, 27.8], "PBEsol": [15.8, 26.6], "LDA": [15.2, 19.7, 25.7]}, "mean_optical_permittivity": {"r²SCAN+rVV10": 4.64, "r²SCAN": 4.61, "PBEsol": 5.11, "LDA": 5.08}, "Hill_bulk_and_shear_moduli_GPa": {"r²SCAN+rVV10": [178, 74]}, "gap_eV": {"r²SCAN+rVV10": 3.86, "r²SCAN": 3.85, "PBEsol": 3.06, "LDA": 3.15}, "lattice_constants_A": {"r²SCAN+rVV10": [5.471, 5.151, 5.047], "r²SCAN": [5.502, 5.165, 5.05], "PBEsol": [5.45, 5.15, 5.068], "LDA": [5.385, 5.11, 5.042]}, "no_value": {"HSE06": "It relaxed to a structure nearer to the Pbcn phase. It ended 0.05 Å rms from the pure Pbcn phase, with 0 atoms over 0.7 Å from its sites, and 0% of the way to the monoclinic phase."}, "what_explains_them_in_r²SCAN+rVV10": {"angles_deg": [90.0, 90.0, 95.4], "volume_per_cation_site_A3": 35.39, "density_g_per_cm3": 6.265, "by_element": {"Sn": {"coordination": 5.9, "bond_A": 2.071, "bader_charge_e": 2.6, "mean_born_charge_e": 4.44, "shift_against_O_pm_per_MV_per_cm": 0.58}, "Zr": {"coordination": 6.0, "bond_A": 2.113, "bader_charge_e": 2.69, "mean_born_charge_e": 5.29, "shift_against_O_pm_per_MV_per_cm": 0.79}, "O": {"coordination": 3.0, "bond_A": 2.101, "bader_charge_e": -1.33, "mean_born_charge_e": -2.49}}, "largest_shear_stress_that_the_held_shape_leaves_GPa": 0.2, "effective_polar_frequency_per_cm": 310, "ions'_part_of_the_permittivity_33": {"linear": 15.9, "between fields of ±1 MV/cm": 16.0}}}}, "changes": {"from": "ZrO2, stress-free", "the tetragonal phase's mean static permittivity": {"r²SCAN+rVV10": 2.2, "r²SCAN": 5.9, "PBEsol": 1.7, "LDA": -3.4, "HSE06": -11.3, "methods_agree_on_the_sign": "no"}, "the monoclinic phase's mean static permittivity": {"methods_agree_on_the_sign": "yes"}}, "r²SCAN+rVV10_structure_of_the_tetragonal_phase": {"cell_A": [[10.687, 0.0, 0.0], [0.0, 10.158, 0.0], [0.0, 0.0, 10.14]], "fractional_positions": {"Sn": "0.0274 0.9956 0.9959; 0.0193 0.0096 0.4893; 0.9700 0.2400 0.2346; 0.2702 0.4994 0.2486; 0.5219 0.2510 0.2459; 0.4738 0.5013 0.5021; 0.5143 0.7464 0.7551; 0.7238 0.2506 0.9848; 0.7773 0.4973 0.2530; 0.7828 0.5057 0.7576; 0.7228 0.7453 0.0117; 0.7282 0.7436 0.5139", "Zr": "0.9914 0.2482 0.7405; 0.0096 0.4948 0.0061; 0.0049 0.5066 0.4985; 0.9934 0.7557 0.2548; 0.9994 0.7595 0.7561; 0.2669 0.0037 0.2484; 0.2530 0.0048 0.7469; 0.2437 0.2467 0.9969; 0.2392 0.2591 0.4911; 0.2468 0.5009 0.7525; 0.2465 0.7447 0.0040; 0.2399 0.7578 0.5021; 0.4964 0.9997 0.9974; 0.4897 0.0045 0.5044; 0.5077 0.2593 0.7351; 0.4831 0.4948 0.9947; 0.5068 0.7444 0.2622; 0.7538 0.9883 0.2448; 0.7563 0.9994 0.7478; 0.7418 0.2491 0.4936", "O": "0.1660 0.0969 0.1072; 0.0906 0.1517 0.3650; 0.1500 0.1263 0.6154; 0.0949 0.1294 0.8648; 0.0867 0.3411 0.1166; 0.1628 0.4084 0.3815; 0.0949 0.3745 0.6217; 0.1535 0.3781 0.8763; 0.1594 0.6090 0.1338; 0.0858 0.6562 0.3979; 0.1581 0.6336 0.6358; 0.0936 0.6327 0.8870; 0.0927 0.8498 0.1128; 0.1560 0.8941 0.3729; 0.0909 0.8777 0.6199; 0.1598 0.8753 0.8714; 0.4106 0.1280 0.1407; 0.3393 0.1198 0.3931; 0.3996 0.1299 0.6374; 0.3424 0.1082 0.8920; 0.3353 0.3847 0.1046; 0.4085 0.3741 0.3544; 0.3419 0.3877 0.6095; 0.4001 0.3689 0.8588; 0.4077 0.6210 0.1402; 0.3422 0.6228 0.3879; 0.4056 0.6309 0.6415; 0.3371 0.6088 0.8919; 0.3478 0.8788 0.1134; 0.4062 0.8774 0.3671; 0.3381 0.8913 0.6089; 0.4077 0.8684 0.8621; 0.6592 0.1114 0.1139; 0.5907 0.1214 0.3742; 0.6505 0.1226 0.6213; 0.5877 0.1367 0.8734; 0.5806 0.3514 0.0888; 0.6631 0.3670 0.3404; 0.5867 0.3665 0.5858; 0.6541 0.3915 0.8525; 0.6579 0.6134 0.1523; 0.5855 0.6314 0.4125; 0.6619 0.6280 0.6644; 0.5792 0.6483 0.9120; 0.5921 0.8671 0.1282; 0.6570 0.8696 0.3786; 0.5908 0.8739 0.6274; 0.6601 0.8898 0.8856; 0.9115 0.0878 0.1194; 0.8316 0.1459 0.3476; 0.9007 0.1152 0.6065; 0.8336 0.1590 0.8504; 0.8372 0.3548 0.1102; 0.9126 0.3873 0.3616; 0.8407 0.3697 0.6170; 0.9172 0.3981 0.8574; 0.9213 0.5917 0.1579; 0.8396 0.6304 0.3979; 0.9191 0.6073 0.6520; 0.8430 0.6407 0.8993; 0.8369 0.8375 0.1377; 0.9100 0.9028 0.3675; 0.8373 0.8509 0.6362; 0.9141 0.9084 0.8645"}}, "notes_on_the_results": {"doubts": ["In HSE06 the tetragonal cell has distorted with the cell's own period, and only 40% of the Hf and Zr that could have eight bonds keep them. That can halve its permittivity. The other methods are in a less distorted form.", "The methods disagree widely on the tetragonal phase's mean static permittivity: from 36.8 to 62.7.", "In every method the monoclinic cell lies 30 to 31% of the way from the pure phase to another monoclinic variant or the tetragonal phase, so its permittivity can be far from an undistorted one's."]}, "run_times": ["one phase's search with PET-MAD, and its r²SCAN+rVV10 relaxations in our DFT code, 6 runs (96 atoms): 149 to 875 s each on 8 vCPUs (AMD EPYC).", "r²SCAN+rVV10 relaxations and responses to fields and strains, for 2 phases, in our DFT code (96 atoms): 2,490 s on 16 vCPUs (AMD EPYC).", "the phases relaxed again in r²SCAN, in our DFT code, with steps from PET-MAD (96 atoms): 104 s on 8 vCPUs (AMD EPYC).", "r²SCAN relaxations and responses to fields and strains, for 2 phases, in our DFT code (96 atoms): 1,203 s on 16 vCPUs (AMD EPYC).", "the phases relaxed again in PBEsol, in our DFT code, with steps from PET-MAD (96 atoms): 121 s on 8 vCPUs (AMD EPYC).", "PBEsol relaxations and responses to fields and strains, for 2 phases, in our DFT code (96 atoms): 910 s on 16 vCPUs (AMD EPYC).", "the phases relaxed again in LDA, in our DFT code, with steps from PET-MAD (96 atoms): 187 s on 8 vCPUs (AMD EPYC).", "LDA relaxations and responses to fields and strains, for 2 phases, in our DFT code (96 atoms): 739 s on 16 vCPUs (AMD EPYC).", "HSE06 relaxations and responses to fields and strains, for 2 phases, in our DFT code (96 atoms): 207 s on one H200."]}